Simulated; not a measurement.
{"formula": "Fr4MnSb2Cl12", "space_group": "R-3m", "property": "Bader charges", "method": {"name": "r²SCAN+U+rVV10 (U = 1.7 eV on Mn), with Bader's analysis of the density", "program": "our DFT code", "known_error": "In our tests on over 100 crystals, our DFT code's and VASP's mean charges of an element differed by 0.01 e in the median, and by about 0.3 e at most, in perchlorates, where our DFT code's match a calculation with all the electrons."}, "notes": ["Sites are numbered by element in the order of the structure's list, and are given only where an element's atoms differ by 0.05 e or more.", "A Bader charge is not an oxidation state: in a salt it's usually smaller, and in an alloy it also counts how the atoms share the space.", "Our own script averages the atoms' charges, and gives any maximum of the density on a bond between two like atoms of a non-metal or metalloid to those atoms.", "The values leave out spin–orbit coupling.", "The remaining notes are on the crystal's structure and ground state.", "Nearly all the compounds of Fr from which the hull is built are copies of like elements' compounds, so a missing competing phase is likelier than usual.", "In our tests on five chlorides and bromides, the gap in r²SCAN with a U was up to 1.5 eV too narrow.", "r²SCAN+U+rVV10 can choose the wrong magnetic order, or give one to a crystal that really has none."], "values": {"mean_charges_e": {"Fr": 0.89, "Mn": 1.46, "Sb": 1.68, "Cl": -0.7}, "charges_of_unlike_sites_e": {"Cl1": -0.64, "Cl2": -0.76}, "mean_basin_volumes_Å3": {"Fr": 41.4, "Mn": 11.1, "Sb": 18.6, "Cl": 31.9}}, "structure": {"cell": {"a": 7.523, "c": 36.602}, "sites": [["Fr", "6c", 0, 0, 0.1236], ["Fr", "6c", 0, 0, 0.374], ["Mn", "3a", 0, 0, 0], ["Sb", "6c", 0, 0, 0.2467], ["Cl", "18h", 0.1587, 0.8413, 0.2086], ["Cl", "18h", 0.1575, 0.8425, 0.96]], "relaxed_in": "r²SCAN+U+rVV10 (U = 1.7 eV on Mn)", "starting_structure": "a guess, made by putting other elements into another crystal's structure, with its cell estimated from like compounds, by learned potentials and a fit to DFT's volumes"}, "ground_state": {"method": "r²SCAN+U+rVV10", "program": "our DFT code", "energy_above_hull_meV_per_atom": 0, "magnetic_order": "antiferromagnetic"}, "notes_on_the_results": {"notes": ["The remaining notes are on the crystal's structure and ground state.", "The spins lie 7.5 Å or more apart and hardly couple, so they would be paramagnetic at all but the lowest temperatures."]}, "run_times": {"this_property": ["Our DFT code, r²SCAN+U+rVV10 single point with Bader charges (38 atoms, 64 k-points, spin-polarised): 3.6 min on 16 vCPUs (Intel Xeon)."]}}